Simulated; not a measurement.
{"formula": "BaZn2F6", "space_group": "P-31m", "property": "infrared spectrum", "method": {"name": "r²SCAN, from the harmonic vibrations at Γ and the Born charges", "program": "dft", "known_error": "In our tests of r²SCAN on 200 measured infrared and Raman lines of 41 crystals, half of the frequencies were within 1.6% and nine in ten within 7%, soft ones worst, but no intensity was compared with a measurement."}, "notes": ["By symmetry, the optical modes are 2A1g + 4Eg, seen in Raman spectra alone; 3A2u + 4Eu, seen in infrared spectra alone; and A1u + 2A2g, seen in neither.", "Only a few kinds of bond are examined in naming a mode's motion, so it may also stretch others.", "The lines are at their harmonic, transverse frequencies. Stability away from Γ wasn't calculated. Intensities are areas, averaged over directions and for a mole of the formula as it's written. A relative one has the largest as 100, and is null where symmetry forbids the line. Brackets give the direction of the field that is absorbed. Only the main shares of the kinetic energy are given.", "The remaining notes are on the crystal's structure and ground state.", "The gap of a halide in r²SCAN is typically 25 to 35% too narrow, by our tests."], "structure": {"cell": {"a": 5.37, "c": 5.565}, "sites": [["Ba", "1a", 0, 0, 0], ["Zn", "2d", "1/3", "2/3", 0.5], ["F", "6k", 0.3799, 0, 0.2948]], "relaxed_in": "r²SCAN", "starting_structure": "a calculated one from the Alexandria database"}, "values": {"infrared_active_lines": 7, "strongest_line_cm-1": 318, "its_intensity_km_per_mol": 659, "total_intensity_km_per_mol": 1916, "highest_polar_longitudinal_frequency_cm-1": 453, "lines": [{"frequency_cm-1": 65, "symmetry": "A2u (∥ c)", "relative_intensity": 11, "raman_active": false, "kinetic_energy": "F 62%, Ba 35%"}, {"frequency_cm-1": 96, "symmetry": "Eu (⊥ c)", "relative_intensity": 23, "raman_active": false, "kinetic_energy": "Ba 58%, F 29%"}, {"frequency_cm-1": 110, "symmetry": "Eg", "relative_intensity": null, "raman_active": true, "kinetic_energy": "F 96%"}, {"frequency_cm-1": 123, "symmetry": "A2g", "relative_intensity": null, "raman_active": false, "kinetic_energy": "Zn 90%"}, {"frequency_cm-1": 163, "symmetry": "Eu (⊥ c)", "relative_intensity": 19, "raman_active": false, "kinetic_energy": "F 69%, Zn 26%"}, {"frequency_cm-1": 172, "symmetry": "A1g", "relative_intensity": null, "raman_active": true, "kinetic_energy": "F 100%"}, {"frequency_cm-1": 203, "symmetry": "A2u (∥ c)", "relative_intensity": 4, "raman_active": false, "kinetic_energy": "F 48%, Ba 29%, Zn 23%"}, {"frequency_cm-1": 225, "symmetry": "Eg", "relative_intensity": null, "raman_active": true, "kinetic_energy": "Zn 84%, F 16%"}, {"frequency_cm-1": 245, "symmetry": "Eg", "relative_intensity": null, "raman_active": true, "kinetic_energy": "F 98%", "motion": "stretches Zn–F"}, {"frequency_cm-1": 279, "symmetry": "Eu (⊥ c)", "relative_intensity": 55, "raman_active": false, "kinetic_energy": "F 93%", "motion": "stretches Zn–F"}, {"frequency_cm-1": 318, "symmetry": "Eu (⊥ c)", "relative_intensity": 100, "raman_active": false, "kinetic_energy": "F 79%, Zn 21%", "motion": "stretches Zn–F"}, {"frequency_cm-1": 335, "symmetry": "A2u (∥ c)", "relative_intensity": 78, "raman_active": false, "kinetic_energy": "F 59%, Zn 41%", "motion": "stretches Zn–F"}, {"frequency_cm-1": 360, "symmetry": "A2g", "relative_intensity": null, "raman_active": false, "kinetic_energy": "F 90%", "motion": "stretches Zn–F"}, {"frequency_cm-1": 402, "symmetry": "Eg", "relative_intensity": null, "raman_active": true, "kinetic_energy": "F 91%", "motion": "stretches Zn–F"}, {"frequency_cm-1": 420, "symmetry": "A1u", "relative_intensity": null, "raman_active": false, "kinetic_energy": "F 100%", "motion": "stretches Zn–F"}, {"frequency_cm-1": 442, "symmetry": "A1g", "relative_intensity": null, "raman_active": true, "kinetic_energy": "F 100%", "motion": "stretches Zn–F"}]}, "ground_state": {"method": "r²SCAN", "program": "dft", "energy_above_hull_meV_per_atom": 24, "magnetic_order": "none"}, "notes_on_the_results": {"notes": ["The Born charges, as means over directions and each element's atoms, are 2.63 for Ba, 2.17 for Zn and −1.16 for F. A line's dipole needn't follow from the mean Born charges, since their principal values run from −1.51 to −0.74 for F."]}, "run_times": {"this_property": ["r²SCAN DFPT Γ-point phonons, permittivity and Born charges with their ground state (9 atoms, 81 k-points, further k-points of its own for the field's response): 7 s on 16 vCPUs (AMD EPYC)."]}}